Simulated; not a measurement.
{"formula": "CaAgScSe3", "space_group": "P2_1/m", "property": "effective masses", "method": {"name": "r²SCAN without spin–orbit coupling or phonons, as the bare bands' conductivity masses, averaged over each edge's carriers at 300 K", "program": "The DFT code and BoltzTraP2 26.3.1", "known_error": "In our tests against HSE06 with spin–orbit coupling, r²SCAN's mean masses were 8% off for the electrons of 12 semiconductors and 13% off for the holes of nine, which were mostly too light."}, "notes": ["A carrier's mass is the harmonic mean over directions.", "The distance to the next band is the least at one k-point, among the states within 0.1 eV of the edge.", "Coordinates of k are in the reciprocal axes of the conventional cell.", "The remaining notes are on the crystal's structure and ground state.", "r²SCAN puts Cu's and Ag's filled d levels too high, so such a compound's gap is typically 0.6 to 1.1 eV too narrow, and can close."], "values": {"electron_mass_mₑ": 0.55, "electron_masses_by_direction_mₑ": {"at 6° from a": 0.36, "along b": 0.45, "at 6° from the normal to the ab plane": 2.0}, "electron_density_of_states_mass_mₑ": 0.67, "effective_density_of_conduction_states_at_300_K_per_cm3": 1.4e+19, "conduction_bottom_at": "zone-boundary point k = (0, 0, 0.5)", "distance_to_the_next_conduction_band_eV": 0.27, "hole_mass_mₑ": 0.51, "hole_masses_by_direction_mₑ": {"along b": 0.22, "at 5° from a": 1.1, "at 5° from the normal to the ab plane": 2.4}, "hole_density_of_states_mass_mₑ": 0.76, "effective_density_of_valence_states_at_300_K_per_cm3": 1.7e+19, "valence_top_at": "Γ", "distance_to_the_next_valence_band_eV": 0.37}, "structure": {"cell": {"a": 7.721, "b": 3.967, "c": 9.338, "beta": 105.1}, "sites": [["Ag", "2e", 0.0975, 0.25, 0.0887], ["Ca", "2e", 0.2277, 0.25, 0.7718], ["Sc", "2e", 0.6819, 0.25, 0.6636], ["Se", "2e", 0.0803, 0.25, 0.3604], ["Se", "2e", 0.5696, 0.25, 0.3603], ["Se", "2e", 0.7033, 0.25, 0.9683]], "relaxed_in": "r²SCAN", "starting_structure": "a calculated one from the Open Quantum Materials Database"}, "ground_state": {"method": "r²SCAN", "program": "dft", "energy_above_hull_meV_per_atom": 50, "magnetic_order": "none"}, "run_times": {"this_property": ["r²SCAN single point with band energies, 6 runs (12 atoms, 80 k-points): from 12 s (bands at 59 k-points) to 21 s (bands at 133 k-points) on 16 vCPUs (AMD EPYC), summing to 1.7 min.", "BoltzTraP2, band interpolation and Boltzmann transport (12 atoms, 4 bands, 687 irreducible k-points): 25 s on 4 vCPUs (Intel Xeon).", "Together these used 29 vCPU-minutes."]}}